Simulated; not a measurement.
{"formula": "Nb2Co2AlSb", "space_group": "I-42d", "property": "orbital make-up of the electronic states", "method": {"name": "r²SCAN, with Löwdin's projections of the states", "program": "our DFT code", "known_error": "In our tests on 61 crystals, our DFT code and VASP agreed within 0.05 eV on a centre and 1 point on a share nine times in ten, but another choice of orbitals often changes a share by 10 to 60% of itself, and typically moves a centre by 0.1 eV, or by 0.3 for an early metal's d and 0.7 for a metal's p."}, "notes": ["Our DFT code projects the states on free atoms' orbitals, made orthogonal by Löwdin's method, and our own script averages over energy, so counts and shares are approximate.", "A shell's centre is the mean energy of the middle 80% of its filled states, over all its element's atoms, and its marks are the means around their 10% and 90% points. Its count includes its share of the bonds, so a formally empty shell has one too.", "Energies are from the valence-band top, and states are counted down to −12 eV, or −17 for Nb 4d, Al 3p, Sb 5s and Sb 5p. A shell may have gaps between its marks, so its centre is a mean and needn't be a level. Weight in a distant band can pull a mark far out, and the centre too.", "The shares of the highest filled and the lowest empty state are means over any states that are degenerate with them. Those within 0.3 eV can differ, since a flatter band nearby can outweigh that state.", "The rest of the states lies in shells that aren't named, such as most elements' outer s, or in no orbital, as between the atoms. Most metals' empty p shells aren't projected on, so their neighbours' counts and shares take in part of that weight.", "These states are calculated without spin–orbit coupling, which would split Sb 5p.", "The remaining notes are on the crystal's structure and ground state.", "r²SCAN puts the magnetic metals Cr, Fe and Co too low in energy beside many of their compounds, so one that has been made can seem unstable, most of all where that element is among its competing phases.", "In an intermetallic compound, boride, carbide or silicide of a transition metal, the gap in r²SCAN can be too wide as well as too narrow."], "structure": {"cell": {"a": 5.827, "c": 11.654}, "sites": [["Nb", "8c", 0, 0, 0.2434], ["Co", "8d", 0.2448, 0.25, 0.125], ["Al", "4a", 0, 0, 0], ["Sb", "4b", 0, 0, 0.5]], "relaxed_in": "r²SCAN", "starting_structure": "a calculated one from the Open Quantum Materials Database"}, "values": {"filled_shells": {"Nb 4d": {"electrons_per_atom": 4.3, "centre_eV": -2.17, "lower_mark_eV": -4.9, "upper_mark_eV": -0.6}, "Co 3d": {"electrons_per_atom": 7.9, "centre_eV": -1.74, "lower_mark_eV": -3.2, "upper_mark_eV": -0.7}, "Al 3p": {"electrons_per_atom": 2.4, "centre_eV": -2.1, "lower_mark_eV": -4.7, "upper_mark_eV": -0.4}, "Sb 5s": {"electrons_per_atom": 1.4, "centre_eV": -10.39, "lower_mark_eV": -11.0, "upper_mark_eV": -6.8}, "Sb 5p": {"electrons_per_atom": 3.5, "centre_eV": -3.8, "lower_mark_eV": -5.5, "upper_mark_eV": -1.0}}, "shares_within_0.3_eV_of_the_valence_band_top_percent": {"Co 3d": 34, "Al 3p": 29, "Nb 4d": 23, "Sb 5p": 8, "the rest": 6}, "shares_within_0.3_eV_of_the_conduction_band_bottom_percent": {"Nb 4d": 51, "Co 3d": 38, "Al 3p": 6, "Sb 5p": 4, "the rest": 2}, "shares_of_the_highest_filled_state_percent": {"Al 3p": 47, "Co 3d": 28, "Sb 5p": 11, "Nb 4d": 9, "the rest": 5}, "shares_of_the_lowest_empty_state_percent": {"Nb 4d": 95, "Co 3d": 3, "Al 3p": 1, "the rest": 1}}, "ground_state": {"method": "r²SCAN", "program": "our DFT code", "energy_above_hull_meV_per_atom": 40, "magnetic_order": "none"}, "run_times": {"this_property": ["Our DFT code, r²SCAN single point with density of states (12 atoms, 6×6×6 k-mesh, 11×11×11 k-mesh for the density of states): 28 s on 16 vCPUs (AMD EPYC)."]}}